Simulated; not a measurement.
{"formula": "RbAlAs2O7", "space_group": "P-1", "property": "Seebeck coefficient against doping and temperature", "of": {"carriers": "electrons"}, "method": {"name": "Boltzmann equation at a constant relaxation time, on HSE06's bands with spin–orbit coupling, as our own script fitted them to its levels and r²SCAN's", "program": "The DFT code and BoltzTraP2 26.3.1", "known_error": "In our only tests with gaps over 1 eV in r²SCAN, on three oxides and TiCoSb, whose gaps reach 2.2 eV, it fell short of all 14 measured coefficients, typically by a third."}, "notes": ["BoltzTraP2 interpolated the bands from 235 k-points that symmetry leaves distinct, and misses further points near the edges by about 1 meV.", "Each mass is that of one parabolic band with as many electrons and the same conductivity or Seebeck coefficient.", "The values without an axis are for grains of all orientations side by side. In so low a symmetry the axes are the conductivity's principal ones, which are found anew at each doping and temperature.", "While one sign of carrier conducts, the coefficient depends on how the relaxation time changes with energy, and not on its length. The second set of values has scattering in proportion to the density of states, which in doped crystals missed measurements by more, nearly always falling short, and sometimes had the wrong sign.", "The highest power factor is sought among the dopings of 10¹⁷ to 10²¹ per cm³ that give the coefficient the carriers' own sign, and leave the Fermi level within 0.5 eV of the gap.", "Doping only moves the Fermi level in the static crystal's bands, which is crude at 10²¹ per cm³. Phonon drag and polarons are left out, and whether the crystal can be so doped or so heated isn't calculated.", "The remaining notes are on the crystal's structure and ground state.", "The gap in r²SCAN is typically 20 to 30% too narrow, by our tests."], "caution": "Some of these results are doubtful; see the notes after them.", "values": {"net_doping_per_cm3": [1e+18, 1e+19, 1e+20, 1e+21], "seebeck_coefficient_microvolt_per_K": {"300 K": [-398, -208, -66, null], "600 K": [-488, -293, -121, null], "900 K": [-542, -346, -163, null]}, "seebeck_coefficient_with_scattering_by_density_of_states_microvolt_per_K": {"300 K": [-348, -164, -41, null], "600 K": [-438, -245, -82, null], "900 K": [-490, -294, -116, null]}, "seebeck_coefficient_by_axis_microvolt_per_K": {"best conducting": {"300 K": [-398, -208, -66, null], "600 K": [-489, -294, -121, null], "900 K": [-543, -346, -164, null]}, "second": {"300 K": [-398, -208, -66, null], "600 K": [-488, -293, -120, null], "900 K": [-542, -346, -163, null]}, "third": {"300 K": [-398, -208, -66, null], "600 K": [-488, -293, -120, null], "900 K": [-541, -345, -162, null]}}, "conductivity_over_relaxation_time_1e18_per_ohm_m_s": {"300 K": [0.058, 0.58, 5.5, null], "600 K": [0.056, 0.56, 5.3, null], "900 K": [0.054, 0.54, 5.2, null]}, "conductivity_over_relaxation_time_by_axis_1e18_per_ohm_m_s": {"best conducting": {"300 K": [0.063, 0.62, 5.9, null], "600 K": [0.061, 0.61, 5.8, null], "900 K": [0.059, 0.58, 5.6, null]}, "second": {"300 K": [0.06, 0.59, 5.6, null], "600 K": [0.057, 0.57, 5.5, null], "900 K": [0.055, 0.55, 5.3, null]}, "third": {"300 K": [0.052, 0.51, 4.8, null], "600 K": [0.05, 0.5, 4.7, null], "900 K": [0.048, 0.48, 4.6, null]}}, "fermi_level_above_the_conduction_band_bottom_eV": {"300 K": [-0.05, 0.02, 0.16, null], "600 K": [-0.16, -0.04, 0.14, null], "900 K": [-0.3, -0.11, 0.12, null]}, "conductivity_mass_in_electron_masses": {"300 K": [0.48, 0.49, 0.52, null], "600 K": [0.5, 0.51, 0.53, null], "900 K": [0.52, 0.53, 0.55, null]}, "seebeck_mass_in_electron_masses": {"300 K": [0.47, 0.48, 0.49, null], "600 K": [0.48, 0.48, 0.49, null], "900 K": [0.49, 0.49, 0.49, null]}, "highest_power_factor_over_relaxation_time_1e10_W_per_m_K2_s": {"300 K": 2.8, "600 K": 7.8, "900 K": 14}, "doping_at_that_power_factor_per_cm3": {"300 K": 3e+19, "600 K": 8e+19, "900 K": 1e+20}, "seebeck_coefficient_at_that_power_factor_microvolt_per_K": {"300 K": -131, "600 K": -135, "900 K": -137}, "gap_of_these_bands_eV": 5.44}, "structure": {"cell": {"a": 6.264, "b": 6.351, "c": 8.261, "alpha": 96.6, "beta": 103.98, "gamma": 102.7}, "sites": [["Rb", "1a", 0, 0, 0], ["Rb", "1b", 0, 0, 0.5], ["Al", "2i", 0.3762, 0.6859, 0.2288], ["As", "2i", 0.1766, 0.472, 0.8139], ["As", "2i", 0.4919, 0.2427, 0.3364], ["O", "2i", 0.0909, 0.677, 0.2712], ["O", "2i", 0.2258, 0.6457, 0.9922], ["O", "2i", 0.2238, 0.6381, 0.66], ["O", "2i", 0.3272, 0.3791, 0.2231], ["O", "2i", 0.3356, 0.2925, 0.8141], ["O", "2i", 0.4221, 0.9896, 0.2283], ["O", "2i", 0.4705, 0.2538, 0.5333]], "relaxed_in": "r²SCAN", "starting_structure": "a measured one from the Crystallography Open Database"}, "ground_state": {"method": "r²SCAN", "program": "dft", "energy_above_hull_meV_per_atom": 0, "magnetic_order": "none"}, "notes_on_the_results": {"notes": ["The bands are r²SCAN's, corrected by a fit to HSE06's own levels at 40 k-points. Near the edges the fit misses a point that is left out of it by about 2 meV, on average.", "The bands have a gap of 5.44 eV, against a gap of 4.20 eV in r²SCAN with spin–orbit coupling.", "Within 0.3 eV of their bottom, the conduction bands have minima at Γ (one valley).", "A null Seebeck coefficient at one doping is where the Fermi level would lie over 0.5 eV beyond the gap, which wasn't calculated."]}, "run_times": {"this_property": ["r²SCAN+SOC single point with band energies, 6 runs (22 atoms, 40 k-points): from 22 s (bands at 4 k-points) to 57 s (bands at 80 k-points) on 16 vCPUs (AMD EPYC), summing to 4.1 min.", "Gaussian-process model of a hybrid's correction to the bands, 3 runs: 2 to 3 s each on 4 vCPUs (Intel Xeon), summing to 7 s.", "HSE06+SOC single point with band energies, 4 runs (22 atoms, 18 k-points, light settings): from 55 s (bands at 6 k-points) to 2.3 min (bands at 9 k-points) on 32 vCPUs, summing to 6.4 min.", "BoltzTraP2, band interpolation and Boltzmann transport (22 atoms, 15 bands, 235 irreducible k-points): 6 s on 4 vCPUs (Intel Xeon).", "BoltzTraP2, band interpolation and search for valleys (22 atoms, 15 bands, 235 irreducible k-points): 3 s on 4 vCPUs (Intel Xeon).", "Together these used 4.5 vCPU-hours."]}}